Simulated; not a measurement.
{"series": "MoCl4* → MoCl3* + Cl* on Mo₃Si(110)", "what_changes": "the layer that covers the face", "about": "These values are gathered from the members' own records, and the series may have further members that aren't given here. A pair of members is compared in the methods that have both. The methods disagree on it if two put it in opposite orders, each by more than any stated margin, and it's otherwise too close to tell if one is within that margin. Signs are counted likewise. A percentage is null where the mean size is within the margin. Agreement between methods doesn't show that they're right.", "quantities": [{"quantity": "the top above the free molecule, in eV", "methods_and_checks": ["Plane-wave PAW DFT. rev-vdW-DF2 made the structures and vibrations, from starts that learned potentials proposed, and r²SCAN+rVV10, optB88-vdW and RPBE are single points on those structures. optB88-vdW is close kin to rev-vdW-DF2, so their agreement shows little. RPBE has no dispersion, so it binds large fragments too weakly, to the slab and to each other. A star marks what is adsorbed. Energies are electronic, with no zero-point energy unless they say so. PET-MAD ran with D3 dispersion. A covered cell keeps its whole layer, and no barrier to getting through that is counted. Against 15 barriers of small molecules on Ru, Rh, Ir and NiAl, derived from measurements (three are those of functionals that match molecular beams, one of them RPBE), the mean absolute error was 0.41 eV (46% of the mean size) in rev-vdW-DF2, 0.50 (55%) in r²SCAN+rVV10, 0.35 (39%) in optB88-vdW and 0.16 (18%) in RPBE. On average rev-vdW-DF2 put the 7 from the gas 0.56 eV (77%) too low, the 5 splittings on the surface 0.29 eV (31%) too low and the 3 recombinations 0.28 eV (22%) too high. In rev-vdW-DF2, 29 differences between them of over 0.2 eV (0.87 on average) were 58% off, and 86% had the right sign. So rev-vdW-DF2 missed our pass mark (0.2 eV and 25%, with differences under 50% off and 85% right in sign). RPBE met it. Trends between faces are barely tested. No measured case had a halogen, a precursor or a large ligand, or was on Mo or a silicide. That check is of clean faces. Among spectators only two values were checked, water's binding among O on Ru and CO's barrier to burning among O on Rh (with 0.44 of a layer, against the measured 0.5), and the mean absolute error was 0.18 eV (20% of the mean size) in rev-vdW-DF2, 0.33 (37%) in r²SCAN+rVV10, 0.18 (21%) in optB88-vdW and 0.27 (30%) in RPBE. These are too few for a pass."], "members": [{"member": "none", "rev-vdW-DF2": -3.16, "r²SCAN+rVV10": -2.86, "optB88-vdW": -3.04, "RPBE": -1.25}, {"member": "N(CH3)2*, 5 in the cell, or 3.7 a nm²", "note": "Its own record lists doubts. ", "rev-vdW-DF2": -2.23, "r²SCAN+rVV10": -2.16, "optB88-vdW": -2.21, "RPBE": 0.59}, {"member": "I*, 8 in the cell, or 5.9 a nm²", "note": "Its own record lists doubts.", "r²SCAN+rVV10": 0.49, "optB88-vdW": 0.37, "RPBE": 1.91}, {"member": "CH3*, 10 in the cell, or 7.4 a nm²", "note": "Its own record lists doubts. ", "rev-vdW-DF2": 0.66, "r²SCAN+rVV10": 0.84, "optB88-vdW": 0.98, "RPBE": 4.05}, {"member": "Cl*, 10 in the cell, or 7.4 a nm²", "note": "Its own record lists doubts. ", "rev-vdW-DF2": -0.41, "r²SCAN+rVV10": -0.08, "optB88-vdW": -0.18, "RPBE": 2.54}, {"member": "Si*, 12 in the cell, or 8.9 a nm²", "note": "In DFT a rough band between a minimum of the reactants and one of the products showed no saddle above both, so the top is the highest minimum on it. Its own record lists doubts.", "rev-vdW-DF2": -2.28, "r²SCAN+rVV10": -2.19, "optB88-vdW": -2.15}, {"member": "H*, 20 in the cell, or 14.8 a nm²", "note": "Its own record lists doubts. ", "rev-vdW-DF2": -2.5, "r²SCAN+rVV10": -2.47, "optB88-vdW": -2.36, "RPBE": -0.56}, {"member": "Mo*, 24 in the cell, or 17.7 a nm²", "note": "On the lowest proposed path DFT found no saddle, and its start relaxed straight to the products.", "rev-vdW-DF2": -7.66, "r²SCAN+rVV10": -7.95, "optB88-vdW": -7.58, "RPBE": -5.81}]}]}